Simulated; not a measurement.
{"formula": "Ag2ZnSnS4", "space_group": "I-4", "property": "surface energy and band edges", "of": {"face": "(1 1 0)", "terminations": ["S, with AgSn at 0.13 Å beneath it as cut", "S, with AgZn at 0.09 Å beneath it as cut"]}, "method": {"name": "r²SCAN on a slab", "program": "dft"}, "notes": ["The cut breaks 4.5 Ag–S (2.55 to 2.56 Å), 2.2 Sn–S (2.42 Å) and 2.2 Zn–S (2.34 Å) bonds per nm², for the two new faces together.", "The slab's two sides differ, so its energy and stress are their means, and any pair of numbers is in the order of the terminations.", "The slab is bare and stoichiometric. A learned potential (PET-OMat) chose its cut.", "The values leave out spin–orbit coupling.", "The remaining notes are on the crystal's structure and ground state.", "r²SCAN puts Cu's and Ag's filled d levels too high, so such a compound's gap is typically 0.6 to 1.1 eV too narrow, and can close."], "caution": "Some of these results are doubtful; see the notes after them.", "values": {"mean_surface_energy_J_per_m2": null, "ionisation_energy_eV": null, "electron_affinity_eV": null}, "structure": {"cell": {"a": 5.818, "c": 10.861}, "sites": [["Ag", "2a", 0, 0, 0], ["Ag", "2c", 0, 0.5, 0.25], ["Zn", "2b", 0, 0, 0.5], ["Sn", "2d", 0, 0.5, 0.75], ["S", "8g", 0.2238, 0.2448, 0.6213]], "relaxed_in": "r²SCAN", "starting_structure": "a calculated one from the Alexandria database", "slab": {"atoms": 40, "thickness_A": 20.6, "surface_cell": {"a": 6.81, "b": 6.81, "gamma": 105.7}}}, "ground_state": {"method": "r²SCAN", "program": "dft", "energy_above_hull_meV_per_atom": 0, "magnetic_order": "none"}, "notes_on_the_results": {"notes": ["As cut, the slab has an electric field inside, from a polar cut or from charge that passes between its sides, and it wasn't relaxed. Another termination of this face needn't have one. Such a field tilts a slab's levels, and makes its energy depend on its thickness. So its figures are unreliable, and none is given as a value."], "on_the_method": {"known_error": "None applies, since it gives no value."}}, "run_times": {"this_property": ["The learned potential PET-OMat, first guess at the structure, which DFT may not use (8 atoms): 7 s on 4 vCPUs (AMD EPYC).", "The learned potential PET-OMat, screening and relaxations of candidate slabs, 5 runs (at most 128 atoms): from 51 s (1 face) to 3.2 min (14 faces) on 16 vCPUs, summing to 7.8 min.", "r²SCAN single point, 31 runs: from 21 s (16 atoms, 112 k-points) to 12 min (80 atoms, 40 k-points, cell with vacuum) on 16 vCPUs, summing to 64 min.", "r²SCAN single point, 5 runs: from 27 s (8 atoms, 225 k-points) to 65 s (48 atoms, 4 k-points, cell with vacuum) on 4 vCPUs (Intel Xeon), summing to 3.4 min.", "r²SCAN relaxation in a fixed cell, 4 runs (cell with vacuum): from 42 s (48 atoms, 9 k-points, 6 steps) to 91 s (48 atoms, 12 k-points, 7 steps) on 16 vCPUs, summing to 4.2 min.", "r²SCAN single point with band energies, 2 runs (cell with vacuum): 44 s (48 atoms, 15 k-points, bands at 22 k-points) and 2.7 min (64 atoms, 16 k-points, bands at 20 k-points) on 16 vCPUs.", "r²SCAN single point with band energies, 2 runs (8 atoms, bands at 1 k-point): 9 s (75 k-points) and 11 s (5×5×5 k-mesh) on 4 vCPUs (Intel Xeon).", "HSE06 single point with band energies (8 atoms, 75 k-points, bands at 1 k-point): 18 s on 16 vCPUs (Intel Xeon).", "HSE06 single point, 2 runs (cell with vacuum): 74 s (48 atoms, 4 k-points) and 2.1 min (32 atoms, 6 k-points) on 16 vCPUs.", "Together these used 23 vCPU-hours.", "These runs were for 8 cuts of its faces together."]}}